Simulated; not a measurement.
{"formula": "LaZrIr2Zn", "space_group": "I-4m2", "property": "relaxed structure and formation energy", "method": {"name": "r²SCAN", "program": "our DFT code", "known_error": "On alloys and other crystals with few anions or none in our tests, it missed measured formation enthalpies by 0.05 eV per atom and volumes by 1.5% on average. Its competing phases and elements may have used any of our builds. Put on one zero, their energies agreed within 0.13 meV per atom in nine of ten, but about one magnetic run in fifty ended in another state."}, "notes": ["A learned potential took the relaxation's first steps, and DFT finished it. No distortion of lower symmetry was looked for, except any that an order of spins or orbitals brings, so the crystal may be unstable against one.", "The values with spin–orbit coupling rest on a further run, with no atom moved. All the others leave it out. In our tests on six compounds, our DFT code and VASP differed by 0.01 eV per atom on average in the coupling's effect on the formation energy.", "The hull is built from a list of measured and predicted phases of these elements, in the same method. Most of those were relaxed by a learned potential and then loosely by DFT, which in a few left the potential's cell as it was.", "In our tests the cohesive energies of 22 transition metals missed by 0.4 eV per atom on average, and a compound carries its elements' errors in proportion.", "The states at the Fermi level are averaged over about 0.1 eV.", "Our list of phases has no other structure of this formula, so none was compared."], "values": {"formation_energy_eV_per_atom": -0.75, "energy_above_hull_meV_per_atom": 56, "cohesive_energy_eV_per_atom": 5.82, "band_gap_eV": 0.0, "states_at_fermi_level_per_eV_per_atom": 0.49, "unenhanced_sommerfeld_coefficient_mJ_per_K2_per_mol_of_atoms": 1.16, "density_g_per_cm3": 11.01, "volume_Å3_per_atom": 20.52, "magnetic_order": "none", "formation_energy_with_spin_orbit_eV_per_atom": -0.736, "band_gap_with_spin_orbit_eV": 0.0, "states_at_fermi_level_with_spin_orbit_per_eV_per_atom": 0.51, "dimensions_of_bonding": 3, "is_polar": false, "nearest_neighbours_Å": {"Ir–Ir": 2.62, "Ir–Zn": 2.67, "Zr–Ir": 2.67, "La–Ir": 3.21}, "neighbours": {"La": "8 Ir at 3.21 Å, 4 Zr at 3.64 Å and 4 Zn at 3.64 Å", "Zr": "4 Ir at 2.67 Å, 4 Zn at 2.93 Å and 4 La at 3.64 Å", "Ir": "1 Ir at 2.62 Å, 2 Zr at 2.67 Å, 2 Zn at 2.67 Å and 4 La at 3.21 Å", "Zn": "4 Ir at 2.67 Å, 4 Zr at 2.93 Å and 4 La at 3.64 Å"}, "lowest_mixture_of_other_formulas": [{"formula": "ZrIrZn", "space_group": "Cmcm", "share_of_atoms": 0.6, "formation_energy_eV_per_atom": -0.81, "structure_is_from": "Alexandria"}, {"formula": "LaIr", "space_group": "P6_3/mmc", "share_of_atoms": 0.4, "formation_energy_eV_per_atom": -0.8, "structure_is_from": "Alexandria"}], "energy_above_that_mixture_meV_per_atom": 56}, "structure": {"cell": {"a": 4.141, "c": 11.967}, "sites": [["La", "2a", 0, 0, 0], ["Zr", "2c", 0, 0.5, 0.25], ["Ir", "4e", 0, 0, 0.3906], ["Zn", "2d", 0, 0.5, 0.75]], "relaxed_in": "r²SCAN", "before_relaxation": {"source": "a calculated one from the Alexandria database", "space_group": "I-4m2", "cell": {"a": 4.167, "c": 12.031}, "sites": [["La", "2a", 0, 0, 0], ["Zr", "2c", 0, 0.5, 0.25], ["Ir", "4e", 0, 0, 0.3912], ["Zn", "2d", 0, 0.5, 0.75]]}}, "repeats": [{"of": "relaxation and ground state", "report": ["VASP relaxed LaZrIr₂Zn again in r²SCAN, from our DFT code's structure but with its own starting spins, with VASP's own PAW files and energies of the elements. Our DFT code's values are in brackets.", "It has space group I-4m2, with a = 4.147 Å (4.141 Å), c = 11.927 Å (11.967 Å), and no atom shifted by more than 0.001 Å within the cell.", "Formation energy: −0.754 eV per atom (−0.750).", "Volume: 20.51 Å³ per atom (20.52).", "Gap: 0.00 eV (0.00)."], "run_times": {"this_calculation": ["The learned potential PET-OMat, finite-difference Hessian to precondition DFT's relaxation (5 atoms): 10 s on 4 vCPUs (Intel Xeon)."]}}], "notes_on_the_results": {"notes": ["The formation energy is relative to double hcp La, ω-Zr (lower in r²SCAN than its usual form), fcc Ir and hcp Zn.", "No lower state came from starting with parallel or opposed spins."]}, "run_times": {"relaxation_and_ground_state": ["The learned potential PET-MAD, first guess at the structure, which DFT may not use (5 atoms): 14 s on 4 vCPUs (Intel Xeon).", "Our DFT code, r²SCAN single point, 8 runs: from 6 s (5 atoms, 288 k-points, light settings) to 34 s (10 atoms, 144 k-points, spin-polarised, light settings) on 4 vCPUs (AMD EPYC), summing to 2.0 min.", "Our DFT code, r²SCAN single point (10 atoms, 144 k-points, spin-polarised, light settings): 17 s on 16 vCPUs (AMD EPYC).", "Our DFT code, r²SCAN relaxation (5 atoms, 400 k-points, 5 steps): 17 s on 4 vCPUs (AMD EPYC).", "Our DFT code, r²SCAN single point with band energies (5 atoms, 512 k-points, bands at 187 k-points): 22 s on 4 vCPUs (AMD EPYC).", "Our DFT code, r²SCAN single point with density of states (5 atoms, 243 k-points, 1,944-point k-mesh for the density of states): 19 s on 4 vCPUs (AMD EPYC).", "Our DFT code, r²SCAN+SOC single point with density of states (5 atoms, 243 k-points, 1,944-point k-mesh for the density of states): 17 s on 16 vCPUs (AMD EPYC).", "Together these used 22 vCPU-minutes."]}}